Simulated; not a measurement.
{"formula": "Tb5Sb3", "space_group": "P6_3/mcm", "property": "relaxed structure and formation energy", "method": {"name": "r²SCAN+rVV10", "program": "our DFT code", "known_error": "On compounds with a large volume per atom in our tests, it missed measured formation enthalpies by 0.06 eV per atom and volumes by 1.7% on average. Its competing phases and elements may have used one too. Put on one zero, their energies agreed within 0.13 meV per atom in nine of ten, but about one magnetic run in fifty ended in another state."}, "notes": ["A learned potential took the relaxation's first steps, and DFT finished it. No distortion of lower symmetry was looked for, except any that an order of spins or orbitals brings, so the crystal may be unstable against one.", "The values with spin–orbit coupling rest on a further run, with no atom moved and the spins started along c. All the others leave it out. The coupling's change in the states at the Fermi level is from a coarse mesh of k-points, which in our tests left it up to 0.06 per eV per atom off.", "The hull is built from a list of measured and predicted phases of these elements, in the same method. Most of those were relaxed by a learned potential and then loosely by DFT, which in a few left the potential's cell as it was.", "The states at the Fermi level are averaged over about 0.1 eV.", "A label such as Tb1 counts that element's sites, in the structure's order.", "Tb is calculated as trivalent, with its 4f electrons held in the core, so their moment and levels are left out. Its PAW file is pslibrary's, regenerated with an added f projector that was set by agreement with VASP.", "Its values with spin–orbit coupling are our DFT code's without it, plus the changes that VASP finds in r²SCAN, since our DFT code can't add it with our PAW files that hold 4f electrons in the core."], "caution": "Some of these results are doubtful; see the notes after them.", "structure": {"cell": {"a": 8.967, "c": 6.272}, "sites": [["Tb", "4d", "1/3", "2/3", 0], ["Tb", "6g", 0.2483, 0, 0.25], ["Sb", "6g", 0.6128, 0, 0.25]], "relaxed_in": "r²SCAN+rVV10", "before_relaxation": {"source": "a calculated one from the Materials Project", "space_group": "P6_3/mcm", "cell": {"a": 9.002, "c": 6.326}, "sites": [["Tb", "4d", "1/3", "2/3", 0], ["Tb", "6g", 0.2481, 0, 0.25], ["Sb", "6g", 0.6127, 0, 0.25]]}}, "values": {"formation_energy_eV_per_atom": -1.127, "energy_above_hull_meV_per_atom": 0, "band_gap_eV": 0.0, "states_at_fermi_level_per_eV_per_atom": 0.68, "unenhanced_sommerfeld_coefficient_mJ_per_K2_per_mol_of_atoms": 1.61, "density_g_per_cm3": 8.82, "volume_Å3_per_atom": 27.3, "magnetic_order_without_4f_moments": "antiferromagnetic", "kind_of_order_is_decided_in_this_method": false, "net_moment_without_4f_moments_μB_per_formula_unit": 0.0, "formation_energy_with_spin_orbit_eV_per_atom": -1.123, "band_gap_with_spin_orbit_eV": 0.0, "states_at_fermi_level_with_spin_orbit_per_eV_per_atom": 0.68, "dimensions_of_bonding": 3, "is_polar": false, "nearest_neighbours_Å": {"Tb–Sb": 3.05, "Tb–Tb": 3.14}, "neighbours": {"Tb1": "8 Tb (2 at 3.14 and 6 at 3.78 Å) and 6 Sb at 3.19 Å", "Tb2": "5 Sb (2 at 3.05, 1 at 3.27 and 2 at 3.37 Å) and 10 Tb (4 at 3.78, 4 at 3.85 and 2 at 3.86 Å)", "Sb": "9 Tb at 3.05 to 3.37 Å"}, "shortest_distances_of_other_pairs_Å": {"Sb–Sb": 3.73}, "lowest_mixture_of_other_formulas": [{"formula": "Tb2Sb", "space_group": "I4/mmm", "share_of_atoms": 0.75, "formation_energy_eV_per_atom": -0.983, "structure_is_by_analogy": true}, {"formula": "TbSb", "space_group": "Fm-3m", "share_of_atoms": 0.25, "formation_energy_eV_per_atom": -1.404, "structure_is_from": "the Materials Project"}], "energy_above_that_mixture_meV_per_atom": -39}, "notes_on_the_results": {"notes": ["Its only moments lie outside the 4f shells of Tb. The real crystal's order would be set by the 4f moments, which are left out.", "The formation energy is relative to hcp Tb (with weak ferromagnetic 5d moments in r²SCAN+rVV10; another order or stacking of that metal may lie slightly lower) and rhombohedral Sb.", "Learned potentials relaxed some other structures of this formula and put them higher, and DFT didn't calculate them, so one may still be lower. The nearest is in space group Pnma, and is estimated to lie about 20 meV per atom higher.", "The relaxed crystal is itself among the listed phases, one from the Materials Project, and the Materials Project or the COD lists a sample in its space group.", "Formation energies here have false steps from one lanthanide to the next. The energy above the hull mostly cancels these steps. These calculations overstate the lanthanides' contraction. In our r²SCAN tests against measured cells, insulators' volumes were typically 2% too large with Pr or Nd and 1 to 2% too small with Dy to Tm, against 0.5% too large with Y, La or Lu.", "The magnetic order is undecided, since the lowest states are too close to rank with confidence. DFT often gives a metal weak moments, outside its 4f shells, that the real one lacks, so this one's may not be real."]}, "run_times": {"relaxation_and_ground_state": ["The learned potential PET-OMat, first guess at the structure, which DFT may not use (16 atoms): 9 s on 4 vCPUs (Intel Xeon).", "Our DFT code, r²SCAN+rVV10 single point, 2 runs (16 atoms): 22 s (175 k-points, light settings) and 39 s (36 k-points, spin-polarised) on 4 vCPUs (AMD EPYC).", "Our DFT code, r²SCAN+rVV10 single point, 18 runs (spin-polarised): from 16 s (16 atoms, 252 k-points, light settings) to 6.0 min (32 atoms, 144 k-points, light settings) on 16 vCPUs, summing to 28 min.", "Our DFT code, r²SCAN+rVV10 relaxation (16 atoms, 96 k-points, spin-polarised, 5 steps): 30 s on 16 vCPUs (AMD EPYC).", "Our DFT code, r²SCAN+rVV10 single point with band energies (16 atoms, 288 k-points, bands at 78 k-points, spin-polarised): 1.9 min on 16 vCPUs (AMD EPYC)."]}}